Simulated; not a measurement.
{"formula": "Fr2PCl5", "space_group": "I4mm", "property": "spin–orbit splittings at the band edges", "method": {"name": "r²SCAN with spin–orbit coupling", "program": "dft", "known_error": "In our tests on 11 semiconductors with no atom heavier than tellurium, r²SCAN's split-off energies were typically 5% under the measured ones (in Carrier and Wei, arXiv:cond-mat/0403409), while its gaps are usually too narrow, and its spin splittings have had only one test against measurement (Sakano et al., arXiv:1205.3005)."}, "notes": ["The bands, and so the gap, were made self-consistent with spin–orbit coupling, with no atom moved.", "Coordinates of k are in the reciprocal axes of the conventional cell.", "The remaining notes are on the crystal's structure and ground state.", "Nearly all the compounds of Fr from which the hull is built are copies of like elements' compounds, so a missing competing phase is likelier than usual.", "The gap of a halide in r²SCAN+rVV10 is typically 25 to 35% too narrow, by our tests."], "structure": {"cell": {"a": 7.63, "c": 9.434}, "sites": [["Fr", "4b", 0, 0.5, 0], ["P", "2a", 0, 0, 0.2426], ["Cl", "2a", 0, 0, 0.0208], ["Cl", "8c", 0.225, 0.225, 0.2497]], "relaxed_in": "r²SCAN+rVV10", "starting_structure": "a guess, made by putting other elements into another crystal's structure, with its cell estimated from like compounds, by learned potentials and a fit to DFT's volumes"}, "values": {"r²SCAN_gap_without_the_coupling_eV": 3.26, "r²SCAN_gap_with_the_coupling_eV": 3.26, "valence_top_at": "zone-boundary point k = (0.5, 0.5, 0.5)", "conduction_bottom_at": "zone-boundary point k = (0.5, 0, 0.5)", "valence_spin_splitting_meV": 0, "conduction_spin_splitting_meV": 0, "conduction_spin_splitting_coefficient_α_eV_Å": "under 0.05"}, "ground_state": {"method": "r²SCAN+rVV10", "program": "dft", "energy_above_hull_meV_per_atom": 34, "magnetic_order": "none"}, "notes_on_the_results": {"notes": ["Without the coupling, neither edge is a threefold level that lies clear of the other bands, so no split-off energy is given.", "Spins at the valence edge: the band's two branches lie within 1 meV of each other. The edge is a valley away from the k-points at which time reversal makes them meet, so it has no linear coefficient.", "Spins at the conduction edge: the band's two branches lie within 1 meV of each other. Near the zone-boundary point k = (0.5, 0, 0.5) they have no splitting that is linear in k, or one with a coefficient under 0.05 eV Å. The fit gives about 0.009, which is too small to be resolved here."]}, "run_times": {"this_property": ["r²SCAN single point, 2 runs (8 atoms): 19 s (45 k-points) and 21 s (144 k-points) on 4 vCPUs (Intel Xeon).", "r²SCAN single point with band energies, 2 runs (8 atoms, 45 k-points): 24 s (bands at 28 k-points) and 29 s (bands at 38 k-points) on 4 vCPUs (Intel Xeon).", "r²SCAN+SOC single point with band energies (8 atoms, 45 k-points, with a search for the band edges over many further k-points): 93 s on 16 vCPUs (Intel Xeon).", "Together these used 31 vCPU-minutes."]}}